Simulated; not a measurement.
{"formula": "CsBr", "space_group": "Pm-3m", "property": "the optical frequencies, with the atoms that move in each", "method": {"name": "lattice dynamics at Γ, starting from the crystal as relaxed in PBE", "program": "our DFT code", "run_in": "PBE", "as_run": ["Our DFT code calculated the vibrations at Γ by perturbation theory in PBE, for the relaxed crystal."], "in_general": "The harmonic frequencies at the zone centre of the primitive cell are calculated in the ground state's own method and magnetic order, for a metal or an insulator. They leave out the longitudinal shift, anharmonicity and the rest of the zone, so they can't show that a crystal is stable. Against 15 or more crystals' measurements, r²SCAN's and HSE06's highest frequency was typically 2 or 3% off, more if soft. Our DFT code gives the force constants, or VASP the forces on displaced atoms, from which our own scripts take them. The scripts impose the crystal's symmetry and the acoustic sum rule, and find the modes."}, "notes": ["Our DFT code calculated the vibrations at Γ by perturbation theory in PBE, for the relaxed crystal."], "structure": {"cell": {"a": 4.39}, "sites": [["Cs", "1a", 0, 0, 0], ["Br", "1b", 0.5, 0.5, 0.5]], "relaxed_in": "PBE", "starting_structure": "a measured one from the Crystallography Open Database"}, "values": {"lowest_optical_vibration_at_Γ_in_cm⁻¹": 55, "highest_vibration_at_Γ_without_the_longitudinal_shift_in_cm⁻¹": 55}, "notes_on_the_results": {"notes": ["Optical vibrations at Γ in cm⁻¹: 55 (×3). Its kinetic energy is 62% Br and 38% Cs. In a polar crystal these are the transverse frequencies.", "Each element's frequency in cm⁻¹, if one of its atoms moved in every primitive cell, all in step, with the other atoms held, as a root mean square over sites and directions: Cs 34 and Br 43. The root mean square of all the frequencies at Γ, with the three acoustic ones as zero, is 39 cm⁻¹."]}, "run_times": {"this_calculation": ["Our DFT code, PBE DFPT Γ-point phonons with their ground state (2 atoms, 108 k-points): 2 s on 4 vCPUs (Intel Xeon)."]}}